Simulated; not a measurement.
{"formula": "ScMg4", "space_group": "I4/m", "property": "magnetic ground state among collinear orders", "method": {"name": "r²SCAN", "program": "dft", "known_error": "On metals with no moment on V to Ni or in an f shell in our tests, it told rightly whether a magnet has a net moment or is an antiferromagnet in 4 of 7, gave moments to 7 of 18 that have no magnetic order, and made weak magnets' moments several times too large. Its competing phases and elements may have used any of our builds. Put on one zero, their energies agreed within 0.13 meV per atom in nine of ten, but about one magnetic run in fifty ended in another state."}, "notes": ["The moments are spins alone, and a site's is that within a sphere whose radius is about 0.4 of its atom's shortest bond.", "The polarisation is averaged over about 0.1 eV."], "caution": "Some of these results are doubtful; see the notes after them.", "values": {"magnetic_order": "ferromagnetic", "kind_of_order_is_decided_in_this_method": false, "net_moment_μB_per_formula_unit": 0.39, "magnetisation_T": 0.039, "site_moments_μB": {"Sc": 0.2}, "spin_polarisation_at_fermi_level_percent": 4, "list_of_orders": [{"order": "parallel spins", "energy_meV_per_magnetic_atom": 0}, {"order": "no moments", "energy_meV_per_magnetic_atom": 11.0}]}, "structure": {"cell": {"a": 6.951, "c": 4.761}, "sites": [["Sc", "2a", 0, 0, 0], ["Mg", "8h", 0.2011, 0.4125, 0]], "relaxed_in": "r²SCAN", "starting_structure": "a calculated one from the Alexandria database"}, "ground_state": {"method": "r²SCAN", "program": "dft", "energy_above_hull_meV_per_atom": 58}, "notes_on_the_results": {"notes": ["By their coarse meshes of k-points, the list's energies can be several meV off.", "Another structure of this formula, one from Alexandria in space group I4/mmm, lies 52 meV per atom below the crystal.", "The magnetic order is undecided, since the lowest states are too close to rank with confidence. One of them has no moments, and the values are for another. DFT often gives a metal weak moments that the real one lacks, so this one's may not be real.", "This is the lowest state found from six collinear starts. The list's distances and energies, per Sc, are from rougher runs with fewer k-points, on the structure relaxed from parallel spins. With the two compared states relaxed and with the full k-points, the best other state lies 2.3 meV per Sc higher."]}}